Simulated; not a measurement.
{"step": "Al(EtCp)(CH3)* → Al(CH3)* + (EtCp)*", "abbreviations": {"EtCp": "ethylcyclopentadienyl, C7H9"}, "face": "Ni₂Al₃(10-11)", "about": "Part of a network of reactions for the thermal atomic layer deposition of Ni2Al3 on itself. The slab was cut from the crystal at rev-vdW-DF2's lattice (a = 4.023, c = 4.895 Å), and is 8.5 Å thick, with its lowest 56% of atoms held and Al outermost. In rev-vdW-DF2 it had the lowest surface energy of 27 endings of 9 low-index faces that aren't polar, each in its smallest cell, at chemical potentials midway between those of the film's equilibria with its two neighbouring solids. In rev-vdW-DF2's tests of this slab with Cl, CO and an adatom, a finer k-mesh than the energies' moved an energy of adsorption by up to 0.01 eV (0.9%), a wider cell (where the site was the same) by 0.01 eV (0.9%), and more held layers by 0.04 eV (2.9%), where the percentages are of those energies' mean size.", "method": "Plane-wave PAW DFT in our DFT code. rev-vdW-DF2 made the structures and vibrations, from starts that learned potentials proposed, and r²SCAN+rVV10, optB88-vdW and RPBE are single points on those structures. optB88-vdW is close kin to rev-vdW-DF2, so their agreement shows little, and RPBE has no dispersion, so it binds large fragments too weakly. A star marks what is adsorbed. Each fragment is alone in its cell on a clean face, where a film that grows is crowded and rough. Energies are electronic, with no zero-point energy unless they say so. The slab is Al60Ni30, with its lowest 50 atoms held, in a cell of 1.21 nm² by 27.5 Å, with a dipole correction. Its k-mesh is 2×2 shifted for structures and 3×3 for energies, which are extrapolated from a Gaussian smearing of 0.2 eV. Each energy had a search for lower electronic states. rev-vdW-DF2's also tested for a magnet, and the other methods have spin only where it found one. Wavenumbers are with the slab held still, so by the reduced mass the stretch of a bond to one of its atoms is too low, by up to about half where that atom is much the lighter. Reactants and products are each at their lowest found, and apart, from runs that aren't among those timed here. Atoms count as bonded within 1.22 times the sum of their covalent radii plus 0.1 Å, and hollows of different stacking aren't told apart.", "search": "The learned potential PET-MAD began 32 scans, and refined the lowest, which it also tried at 24 other places. Another learned potential climbed from 32 copies of the lowest tops. DFT tried 4 of the lowest paths, and a lower one may exist. Moves between sites and conformers are taken to be faster than the step. One calculator jumped between all these structures, which is the likely cause of any warning on its trajectory's energy.", "known_errors": ["Against 15 barriers of small molecules on Ru, Rh, Ir and NiAl, derived from measurements (three are those of functionals that match molecular beams, one of them RPBE), the mean absolute error was 0.41 eV (46% of the mean size) in rev-vdW-DF2, 0.50 (55%) in r²SCAN+rVV10, 0.35 (39%) in optB88-vdW and 0.16 (18%) in RPBE. On average rev-vdW-DF2 put the 7 from the gas 0.56 eV (77%) too low, the 5 splittings on the surface 0.29 eV (31%) too low and the 3 recombinations 0.28 eV (22%) too high. In rev-vdW-DF2, 29 differences between them of over 0.2 eV (0.87 on average) were 58% off, and 86% had the right sign. So rev-vdW-DF2 missed our pass mark (0.2 eV and 25%, with differences under 50% off and 85% right in sign). RPBE met it. Trends between faces are barely tested. No measured case had a halogen, a precursor or a large ligand, or was on Mo or a silicide.", "In all 26 whole reactions that were checked against tabulated enthalpies (of metal halides, carbonyls and RuO₄), all four methods put the way from the gaseous precursor to the film too far uphill, by a mean 1.6 to 1.9 eV a molecule (47% to 57% of the mean size). Their spread doesn't show this error, and how it's shared among the steps is unknown.", "A random 162 steps were searched again on PET-MAD alone, about three times as hard and from another seed. In rev-vdW-DF2 its top was over 0.1 eV lower (about 14% of a typical barrier) in 24, and that much higher in 11. Only 10 of the lower ones were converged saddles that lead to the products, and those were at most 0.5 eV lower.", "As a test of the program alone, VASP made r²SCAN+rVV10 single points on the same structures for 1099 steps of smaller fragments without spin. Its barriers differed from our DFT code's by a mean 0.004 eV (0.6% of their mean size), and by at most 0.03."], "outcome": "The top is a saddle that was converged on DFT's forces, with a negative curvature along its mode. DFT relaxations from its two sides gave the structures before and after it. Those could stop at 0.05 eV/Å, so either may be a shelf and no true minimum.", "top_above_the_reactants_eV": {"rev-vdW-DF2": 0.11, "r²SCAN+rVV10": 0.21, "optB88-vdW": 0.08, "RPBE": 0.1, "range": "0.13 eV, 104% of their mean size (0.13 eV without RPBE)"}, "reaction_energy_eV": {"rev-vdW-DF2": -0.94, "r²SCAN+rVV10": -1.0, "optB88-vdW": -0.95, "RPBE": -1.07, "range": "0.13 eV, 13% of their mean size (0.06 eV without RPBE)", "signs": "agree"}, "rates": {"about": "By transition-state theory, at kT/h over the highest in free energy of the top and the two sides, with no tunnelling, diffusion or count of equivalent paths. Where two fragments meet, a constant is per site, and is to be multiplied by both coverages. The adsorbate's atoms vibrate harmonically on a rigid slab, with imaginary modes and those under 50 cm⁻¹ raised to that, which understates the entropy of what is loosely bound.", "°C": [200, 300, 400], "forward": {"rev-vdW-DF2_zero_point_change_to_the_top_eV": 0.01, "rev-vdW-DF2_prefactor_over_the_top_at_300_°C_per_s": "4.9e+12", "log10_rate_constant_per_s": {"rev-vdW-DF2": [11.4, 11.6, 11.8], "r²SCAN+rVV10": [10.3, 10.7, 11.0], "optB88-vdW": [11.7, 11.9, 12.0], "RPBE": [11.5, 11.7, 11.9], "range": [1.4, 1.2, 1.0], "range_without_RPBE": [1.4, 1.2, 1.0]}}, "backward": {"rev-vdW-DF2_zero_point_change_to_the_top_eV": -0.02, "rev-vdW-DF2_prefactor_over_the_top_at_300_°C_per_s": "2.4e+12", "log10_rate_constant_per_s": {"rev-vdW-DF2": [1.3, 3.3, 4.6], "r²SCAN+rVV10": [-0.4, 1.9, 3.4], "optB88-vdW": [1.6, 3.5, 4.8], "RPBE": [0.1, 2.2, 3.8], "range": [2.0, 1.6, 1.4], "range_without_RPBE": [2.0, 1.6, 1.4]}}}, "in_rev-vdW-DF2": {"apart": {"Al(EtCp)(CH3)*": "Al to 4 Al; C to 1 Al (×3)", "Al(CH3)*": "Al to 4 Al", "(EtCp)*": "C to 1 Al (×3)"}, "along_the_path": {"before": {"eV_against_the_top_on_the_structures_mesh": -0.13, "parting_Al1–C14_Å": 2.1, "bonded": "Al to 4 Al; C to 1 Al (×3)"}, "top": {"eV_against_the_top_on_the_structures_mesh": 0.0, "parting_Al1–C14_Å": 2.99, "bonded": "Al to 2 Al; C to 1 Al (×3)"}, "after": {"eV_against_the_top_on_the_structures_mesh": -0.64, "parting_Al1–C14_Å": 4.47, "bonded": "Al to 4 Al; C to 1 Al (×3)"}}, "at_the_top": {"bonds_to_the_slab_Å": {"Al1–Al(s)": [2.48, 2.6], "C16–Al(s)": [2.09], "C18–Al(s)": [2.03], "C20–Al(s)": [2.09]}, "own_bonds_Å": {"Al1–C2": 1.98, "C6–C10": 1.53, "C10–C13": 1.5, "C13–C14": 1.37, "C14–C16": 1.49, "C16–C18": 1.56, "C13–C20": 1.48, "C18–C20": 1.55}, "bader_charge_e": "not given, as its basins were doubtful", "work_function_eV": {"clean": 3.87, "with_it": 3.81}, "largest_move_of_a_slab_atom_Å": 0.49, "wavenumbers_cm-1": "21i 53 64 73 100 112 124 149 158 168 195 225 231 275 338 400 438 548 564 603 607 630 634 697 734 766 813 853 870 902 953 969 978 988 1043 1051 1102 1157 1158 1191 1215 1237 1256 1339 1359 1395 1396 1399 1439 1450 1520 2854 2891 2901 2920 2926 2932 2934 2984 3007 3007 3016 3023", "structure_Å": "Al1 0.00 0.00 2.15; C2 0.45 -0.40 4.03; H3 1.54 -0.42 4.13; H4 0.06 -1.39 4.34; H5 0.06 0.36 4.72; C6 -3.06 2.29 3.74; H7 -2.49 1.77 4.52; H8 -3.33 3.28 4.13; H9 -2.38 2.44 2.88; C10 -4.30 1.50 3.33; H11 -4.90 2.10 2.61; H12 -4.97 1.37 4.20; C13 -4.06 0.16 2.73; C14 -2.88 -0.55 2.73; H15 -2.00 -0.20 3.27; C16 -3.03 -1.93 2.17; H17 -2.56 -2.70 2.80; C18 -4.57 -2.09 2.02; H19 -4.97 -2.73 2.82; C20 -5.14 -0.65 2.12; H21 -6.10 -0.58 2.66; Al(s) 0.48 -1.36 -0.02; Al(s) -0.04 1.52 0.20; Al(s) -2.16 -2.06 0.28; Al(s) -4.97 -2.84 0.18; Al(s) -5.49 0.04 0.19"}}, "doubts": ["Some of these results are doubtful; see the notes after them."], "notes_on_the_results": {"doubts": ["Al(EtCp)(CH3)* has a ring that lies on the slab, and holds its Al by only one carbon, so it's well on the way to splitting."]}, "run_times": ["a search for a fragment's poses with the learned potential PET-MAD (111 atoms): 1,190 s on 16 vCPUs (AMD EPYC).", "a search for a step's saddles with the learned potential PET-MAD (111 atoms): 957 s on 16 vCPUs (AMD EPYC).", "rev-vdW-DF2 search for a saddle and its ends in our DFT code, with the learned potential PET-MAD choosing the steps, 2 runs (111 atoms): 681 to 1,345 s each on 16 vCPUs (Intel Xeon).", "rev-vdW-DF2 relaxation of a slab in our DFT code (90 atoms): 31 s on 16 vCPUs (AMD EPYC).", "rev-vdW-DF2 single point on a slab in our DFT code, with a search for lower electronic states, 3 runs (90 to 111 atoms): 22 to 754 s each on 16 vCPUs (AMD EPYC, Intel Xeon).", "r²SCAN+rVV10 single point on a slab in our DFT code, with a search for lower electronic states, 2 runs (90 to 111 atoms): 209 to 226 s each on 16 vCPUs (Intel Xeon).", "optB88-vdW single point on a slab in our DFT code, with a search for lower electronic states, 2 runs (90 to 111 atoms): 54 to 123 s each on 16 vCPUs (AMD EPYC, Intel Xeon).", "RPBE single point on a slab in our DFT code, with a search for lower electronic states, 2 runs (90 to 111 atoms): 103 to 205 s each on 16 vCPUs (Intel Xeon).", "searches for saddles and their ends with a learned potential, and not DFT (111 atoms): 22 s on one shared H100.", "rev-vdW-DF2 force constants of an adsorbate by finite differences in our DFT code, 4 runs (111 atoms): 629 to 1,756 s each on 16 vCPUs (AMD EPYC, Intel Xeon)."]}